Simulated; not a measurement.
{"formula": "TmNi2B2C", "space_group": "I4/mmm", "property": "plasma frequency and Fermi velocity", "method": {"name": "r²SCAN", "program": "Our DFT code and BoltzTraP2 26.3.1", "known_error": "In our tests on 28 metals, its plasma frequencies missed the measured ones by 13% in the median and were mostly too high, most of all in the magnets Fe and FeSn, at 1.7 and 2.6 times the measured."}, "notes": ["BoltzTraP2 interpolated the bands from 712 irreducible k-points. The sums over the Fermi surface are at 300 K, without spin–orbit coupling. The plasma frequency is Drude's, unscreened. All electrons are taken to have one mean free path λ, which isn't calculated. Correlations that make electrons heavier are left out.", "The remaining notes are on the crystal's structure and ground state.", "Tm is calculated as trivalent, with its 4f electrons held in the core, so their moment and levels are left out. Its PAW file is pslibrary's, regenerated with an added f projector that was set by agreement with VASP."], "structure": {"cell": {"a": 3.464, "c": 10.494}, "sites": [["Tm", "2a", 0, 0, 0], ["Ni", "4d", 0, 0.5, 0.25], ["B", "4e", 0, 0, 0.3582], ["C", "2b", 0, 0, 0.5]], "relaxed_in": "r²SCAN", "starting_structure": "a calculated one from the Materials Project"}, "values": {"plasma_frequency_eV": 4.78, "rms_fermi_velocity_1e5_m_per_s": 4.02, "resistivity_times_mean_free_path_1e-16_ohm_m2": 9.81, "lowest_plasma_frequency_eV": 4.53, "highest_plasma_frequency_eV": 4.9, "resistivity_times_mean_free_path_along_best_axis_1e-16_ohm_m2": 9.53, "resistivity_times_mean_free_path_along_worst_axis_1e-16_ohm_m2": 10.4}, "ground_state": {"method": "r²SCAN", "program": "our DFT code", "energy_above_hull_meV_per_atom": 0, "magnetic_order_without_4f_moments": "none"}, "notes_on_the_results": {"notes": ["The plasma frequency is 4.90 eV in the ab plane and 4.53 along c, with a root mean square of 4.78.", "The resistivity times λ is 9.53 × 10⁻¹⁶ Ω m² in the ab plane and 10.4 along c, with a harmonic mean of 9.81."]}, "run_times": {"this_property": ["Our DFT code, r²SCAN single point with band energies, 4 runs (6 atoms, 800 k-points): from 9 s (bands at 108 k-points) to 15 s (bands at 320 k-points) on 4 vCPUs (AMD EPYC), summing to 45 s.", "Our DFT code, r²SCAN single point with band energies (6 atoms, 800 k-points, bands at 712 k-points): 8 s on 16 vCPUs (AMD EPYC).", "BoltzTraP2, band interpolation and Boltzmann transport, 3 runs (6 atoms): from 8 s (4 bands, 108 irreducible k-points) to 12 s (5 bands, 712 irreducible k-points) on 4 vCPUs (Intel Xeon), summing to 30 s.", "Together these used 7.1 vCPU-minutes."]}}